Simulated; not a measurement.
{"formula": "CrNiRh", "space_group": "Imm2", "property": "Bader charges", "method": {"name": "r²SCAN, with Bader's analysis of the density", "program": "our DFT code", "known_error": "In our tests on over 100 crystals, our DFT code's and VASP's mean charges of an element differed by 0.01 e in the median, and by about 0.3 e at most, in perchlorates, where our DFT code's match a calculation with all the electrons."}, "notes": ["A Bader charge is not an oxidation state: in a salt it's usually smaller, and in an alloy it also counts how the atoms share the space.", "Our own script averages the atoms' charges, and gives any maximum of the density on a bond between two like atoms of a non-metal or metalloid to those atoms.", "Electrons between the atoms, as in an electride, count as an atom's unless the density has a maximum there.", "The remaining notes are on the crystal's structure and ground state.", "r²SCAN puts the magnetic metals Cr, Fe and Co too low in energy beside many of their compounds, so one that has been made can seem unstable, most of all where that element is among its competing phases.", "r²SCAN can give a metal moments that are too large, or that the real one lacks, and can choose the wrong order.", "r²SCAN's large moments on Cr made several metals' volumes over 5% too large in our tests."], "values": {"mean_charges_e": {"Cr": 0.84, "Ni": -0.2, "Rh": -0.65}, "mean_basin_volumes_Å3": {"Cr": 10.0, "Ni": 11.6, "Rh": 15.6}}, "structure": {"cell": {"a": 2.643, "b": 3.605, "c": 7.817}, "sites": [["Cr", "2a", 0, 0, 0], ["Ni", "2a", 0, 0, 0.3362], ["Rh", "2a", 0, 0, 0.6691]], "relaxed_in": "r²SCAN", "starting_structure": "a calculated one from the Alexandria database"}, "ground_state": {"method": "r²SCAN", "program": "our DFT code", "energy_above_hull_meV_per_atom": 64, "magnetic_order": "antiferromagnetic"}, "run_times": {"this_property": ["Our DFT code, r²SCAN single point with Bader charges (6 atoms, 4,096 k-points, spin-polarised): 2.4 min on 16 vCPUs (AMD EPYC)."]}}